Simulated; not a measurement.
{"formula": "Rb2TeI4", "space_group": "I4/mmm", "property": "spin–orbit splittings at the band edges", "method": {"name": "r²SCAN with spin–orbit coupling", "program": "dft", "known_error": "In our tests on 11 semiconductors with no atom heavier than tellurium, r²SCAN's split-off energies were typically 5% under the measured ones (in Carrier and Wei, arXiv:cond-mat/0403409), while its gaps are usually too narrow, and its spin splittings have had only one test against measurement (Sakano et al., arXiv:1205.3005)."}, "notes": ["The bands, and so the gap, were made self-consistent with spin–orbit coupling, with no atom moved.", "The crystal has an inversion, which with time reversal keeps every level twofold, so no band's spins are split.", "Coordinates of k are in the reciprocal axes of the conventional cell.", "The remaining notes are on the crystal's structure and ground state.", "The gap of a halide in r²SCAN+rVV10 is typically 25 to 35% too narrow, by our tests."], "structure": {"cell": {"a": 8.342, "c": 9.216}, "sites": [["Rb", "4d", 0, 0.5, 0.25], ["Te", "2a", 0, 0, 0], ["I", "8h", 0.2529, 0.2529, 0]], "relaxed_in": "r²SCAN+rVV10", "starting_structure": "a calculated one from the Alexandria database"}, "values": {"r²SCAN_gap_without_the_coupling_eV": 1.66, "r²SCAN_gap_with_the_coupling_eV": 1.65, "valence_top_at": "zone-boundary point k = (0.5, 0.5, 0.5)", "conduction_bottom_at": "near k = (0.5, 0, 0)", "valence_spin_splitting_meV": 0, "valence_spin_splitting_coefficient_α_eV_Å": 0, "conduction_spin_splitting_meV": 0, "conduction_spin_splitting_coefficient_α_eV_Å": 0}, "ground_state": {"method": "r²SCAN+rVV10", "program": "dft", "energy_above_hull_meV_per_atom": 31, "magnetic_order": "none"}, "notes_on_the_results": {"notes": ["Without the coupling, neither edge is a threefold level that lies clear of the other bands, so no split-off energy is given."]}, "run_times": {"this_property": ["r²SCAN single point, 2 runs (7 atoms): 7 s (3×3×3 k-mesh) and 12 s (5×5×5 k-mesh) on 4 vCPUs (Intel Xeon).", "r²SCAN single point with band energies, 2 runs (7 atoms, 3×3×3 k-mesh): 6 s (bands at 20 k-points) and 15 s (bands at 39 k-points) on 4 vCPUs.", "r²SCAN+SOC single point with band energies (7 atoms, 3×3×3 k-mesh, with a search for the band edges over many further k-points): 9 s on 16 vCPUs (Intel Xeon).", "Together these used 5.1 vCPU-minutes."]}}